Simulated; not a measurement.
{"formula": "AgCrS2", "space_group": "P6_3/mmc", "property": "orbital make-up of the electronic states", "method": {"name": "r²SCAN, with Löwdin's projections of the states", "program": "our DFT code", "known_error": "In our tests on 61 crystals, our DFT code and VASP agreed within 0.05 eV on a centre and 1 point on a share nine times in ten, but another choice of orbitals often changes a share by 10 to 60% of itself, and typically moves a centre by 0.1 eV, or by 0.3 for an early metal's d and 0.7 for a metal's p."}, "notes": ["Our DFT code projects the states on free atoms' orbitals, made orthogonal by Löwdin's method, and our own script averages over energy, so counts and shares are approximate.", "A shell's centre is the mean energy of the middle 80% of its filled states, over all its element's atoms, and its marks are the means around their 10% and 90% points. Its count includes its share of the bonds, so a formally empty shell has one too.", "Energies are from the valence-band top, and states are counted down to −12 eV, or −17 for Cr 3d and S 3p. A shell may have gaps between its marks, so its centre is a mean and needn't be a level. Weight in a distant band can pull a mark far out, and the centre too.", "The shares of the highest filled and the lowest empty state are means over any states that are degenerate with them. Those within 0.3 eV can differ, since a flatter band nearby can outweigh that state.", "The rest of the states lies in shells that aren't named, such as most elements' outer s, or in no orbital, as between the atoms. Most metals' empty p shells aren't projected on, so their neighbours' counts and shares take in part of that weight.", "The remaining notes are on the crystal's structure and ground state.", "r²SCAN can choose the wrong magnetic order, or give one to a crystal that really has none."], "caution": "The crystal's structure or ground state is in some doubt; see the notes after the results.", "structure": {"cell": {"a": 3.527, "c": 14.537}, "sites": [["Ag", "2c", "1/3", "2/3", 0.25], ["Cr", "2a", 0, 0, 0], ["S", "4f", "1/3", "2/3", 0.0875]], "relaxed_in": "r²SCAN", "starting_structure": "a calculated one from the Alexandria database"}, "values": {"filled_shells": {"Ag 4d": {"electrons_per_atom": 9.8, "centre_eV": -3.77, "lower_mark_eV": -5.0, "upper_mark_eV": -2.5}, "Cr 3d": {"electrons_per_atom": 4.7, "centre_eV": -2.16, "lower_mark_eV": -5.5, "upper_mark_eV": -0.7}, "S 3p": {"electrons_per_atom": 4.7, "centre_eV": -3.11, "lower_mark_eV": -5.5, "upper_mark_eV": -1.0}}, "shares_within_0.3_eV_of_the_valence_band_top_percent": {"S 3p": 75, "Cr 3d": 19, "Ag 4d": 4, "the rest": 2}, "shares_within_0.3_eV_of_the_conduction_band_bottom_percent": {"Cr 3d": 51, "S 3p": 15, "Ag 4d": 2, "the rest": 33}, "shares_of_the_highest_filled_state_percent": {"S 3p": 92, "Ag 4d": 6, "the rest": 1}, "shares_of_the_lowest_empty_state_percent": {"Cr 3d": 54, "S 3p": 7, "Ag 4d": 2, "the rest": 37}}, "ground_state": {"method": "r²SCAN", "program": "our DFT code", "energy_above_hull_meV_per_atom": 0, "magnetic_order": "antiferromagnetic"}, "notes_on_the_results": {"notes": ["The remaining notes are on the crystal's structure and ground state.", "Without a U, the gap in r²SCAN of a compound with moments on an open d shell can be several times too narrow."]}, "run_times": {"this_property": ["Our DFT code, r²SCAN single point with density of states (8 atoms, 192 k-points, 1,296-point k-mesh for the density of states, spin-polarised): 15 s on 16 vCPUs (AMD EPYC)."]}}